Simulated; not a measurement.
{"property": "how strain changes a hop's barrier", "host": "wurtzite GaN", "formula": "GaN", "defect": "F on a site of N paired with a vacancy of N", "symbol": "F_N–v_N", "method": "Plane-wave PAW DFT, in a supercell of 156 sites with one k-point away from Γ, Gaussian smearing of 0.01 eV and no symmetry, at 0 K and without vibrations, dispersion or spin–orbit coupling. The starts are the lowest form and the highest saddle of the lowest path for long-range travel that a search with elastic bands had found in r²SCAN, without strain and with an older build. That path keeps the vacancy within 4.5 Å of the guest. r²SCAN relaxed the atoms to 0.005 eV/Å without strain, and to 0.01 at each strain of the series. The saddle, to twice those forces, came from a minimum-mode search that tested its curvature and order once but not its ends, and was mostly followed by relaxations across that mode and our own Newton steps along it. HSE06 and PBEsol each moved the atoms again, without strain. Each method has its own lattice and elastic constants, and its cutoff's middle is 570 eV in r²SCAN, 510 eV in HSE06 and 510 eV in PBEsol. Each relaxed cell was searched for lower electronic states. A strained one starts from the unstrained structure and magnetic order, so another form may come lower under strain. Dipoles come from the stress less the perfect supercell's, averaged over the defect's own symmetry. Charged formation energies have Kumagai and Oba's correction, with r²SCAN's static permittivity and its slope in the strain. Their dipoles take the band edge's own slope, in place of the program's estimated offset. A barrier is a plain difference of energies.", "known_error": "This kind missed its check against measurements. The main methods missed five measured migration volumes, all small, by 93% of their mean size on average. Only one was in a host with a gap, germanium, where r²SCAN has the right sign but over twice the size. No saddle's anisotropy was checked. A migration volume can depend on the supercell's size, mostly in oxides and Ge. In r²SCAN a larger supercell changed 13 of 77 migration volumes by over 10% and 0.5 Å³, with a median of 19% among those. Ten of them were among the 32 in oxides, and two among the five in Ge.", "definitions": "Strain and stress are positive in tension. The conventional cell's a lies along x and its b in the plane of x and y, and tensors are listed as xx, yy, zz, yz, xz and xy. The elastic dipole is minus the formation energy's slope in the strain, with the atoms' chemical potentials fixed. The relaxation volume is that energy's slope in the pressure, where 1 Å³ is 6.24 meV/GPa. It's the crystal's change of volume at a fixed number of sites. An atom's listed neighbours are only its nearest, and may leave out bonds that are over about a tenth longer. So these volumes and the series leave out the new site that a vacancy's atom may take elsewhere, which its formation volume and enthalpy would include. A charged defect's values depend on where its electrons go, and have the Fermi level tied to the valence band's top unless they name the conduction band. Where a strain splits either edge, dipoles and slopes take its mean. The barrier is the saddle's energy over the lowest form's, which needn't lie beside it, and leaves out the defect's formation. The migration dipole is the saddle's less the mean over the lowest form's orientations, and a positive migration volume means that pressure raises the barrier. Under biaxial strain the crystal is a film on the named plane with a free face, and under uniaxial stress a bar along the named direction with free sides, both by linear elasticity. Slopes are for the printed orientation under each equivalent plane or direction. The series takes at each sign the one that lowers the energy most, as if the defect could turn, and does so for the form and the saddle separately, so it gives the easiest copy of this hop, which needn't be enough for long-range travel. The barrier's slopes hold only while a strain splits the lowest form's orientations by less than kT.", "notes": ["The guest and the vacancy have formal charges of one sign, so the pair may not stay together.", "Another saddle on the path lay within 0.15 eV of this one, and could become the highest under strain.", "Another form lay within 0.15 eV of the lowest, and could fall below it under strain.", "This charge needn't be the stable one at a given Fermi level.", "Without strain, one such path runs only within one plane, or any equivalent one, and the search found none as low that spreads further."], "host_crystal": {"space_group": "P6_3mc", "a_b_c_Å": {"r²SCAN": [3.184, 3.184, 5.184], "HSE06": [3.185, 3.185, 5.178], "PBEsol": [3.183, 3.183, 5.185]}, "volume_per_atom_Å3": {"r²SCAN": 11.38, "HSE06": 11.37, "PBEsol": 11.37}, "bulk_modulus_GPa": {"r²SCAN": 196, "HSE06": 199, "PBEsol": 189}, "elastic_constants_in_r²SCAN_GPa": {"C11": 362, "C12": 133, "C13": 94, "C33": 400, "C44": 98, "C66": 115}, "band_gap_eV": {"r²SCAN": 2.37, "HSE06": 3.22, "PBEsol": 1.89}, "gap_under_pressure_meV_per_GPa": {"r²SCAN": 35.7, "HSE06": 38.6, "PBEsol": 34.9}}, "lowest_form": {"charge": 3, "net_spin_μB": 0, "structure_in_r²SCAN": {"point_group_within_0.1_Å": "m", "in_words": "One F has 3 Ga at 2.12 to 2.17 Å and 1 Ga at 2.48 Å, and lies on a site of N, which in the perfect crystal has 4 neighbours at a mean 1.95 Å. A site of N, which in the perfect crystal has 4 neighbours at a mean 1.95 Å, is empty, with 1 Ga at 1.63 Å and 3 Ga at 2.04 to 2.18 Å from its middle. The host's other largest moves are Ga by 0.48 Å.", "nearest_atoms_Å": ["F -0.78 0.45 1.34", "Ga -0.62 0.36 -1.13", "Ga 2.44 0.53 -0.68", "Ga 0.76 -2.38 -0.68", "Ga 0.96 -0.56 1.98", "Ga -0.80 2.53 1.97", "Ga -2.60 -0.57 1.97", "Ga 0.79 -0.46 -3.52"]}, "Bader_charges_and_volumes_in_r²SCAN": "F -0.82 e and 12.6 Å³; the perfect host's Ga +1.67 e and 9.2 Å³; the perfect host's N -1.67 e and 13.6 Å³", "elastic_dipole_eV": {"r²SCAN": [10.2, 11.7, 5.6, 0.0, 0.1, 1.3], "HSE06": [9.9, 11.4, 5.9, 0.0, 0.0, 1.2], "PBEsol": [10.3, 11.5, 5.0, 0.0, 0.0, 1.1]}, "relaxation_volume_Å3": {"r²SCAN": 7.5, "HSE06": 7.3, "PBEsol": 7.6}, "relaxation_volume_with_the_Fermi_level_at_the_conduction_band_Å3": {"r²SCAN": 24.6, "HSE06": 25.9, "PBEsol": 24.4}}, "saddle": {"charge": 3, "net_spin_μB": 0, "structure_in_r²SCAN": {"point_group_within_0.1_Å": "1", "in_words": "One F has 2 Ga at 1.98 to 2.04 Å and 1 Ga at 2.26 Å, and lies 0.40 Å from a site of N, which in the perfect crystal has 4 neighbours at a mean 1.95 Å. One N lies between the sites, with 2 Ga at 1.83 to 1.84 Å and 1 Ga at 2.06 Å. A site of N, which in the perfect crystal has 4 neighbours at a mean 1.95 Å, is empty, with 1 Ga at 1.54 Å and 3 Ga at 1.91 to 2.05 Å from its middle. A site of N, which in the perfect crystal has 4 neighbours at a mean 1.95 Å, is empty, with 1 Ga at 2.01 Å and 3 Ga at 2.19 to 2.31 Å from its middle. The host's other largest moves are Ga by 0.47 Å, Ga by 0.36 Å and Ga by 0.30 Å.", "nearest_atoms_Å": ["N 0.32 -0.02 -0.16", "F -1.88 0.36 1.11", "Ga -1.27 0.21 -1.45", "Ga 1.65 0.36 -1.36", "Ga 0.02 -0.81 1.47", "Ga -0.05 -0.61 -3.68", "Ga -3.45 -0.75 1.58", "Ga -1.64 2.33 1.54", "Ga -0.01 -2.54 -1.04", "Ga 1.54 2.37 1.52", "Ga 3.47 -0.81 1.57"]}, "Bader_charges_and_volumes_in_r²SCAN": "F -0.82 e and 11.7 Å³; N -1.59 e and 15.0 Å³", "elastic_dipole_eV": {"r²SCAN": [15.9, 18.1, 10.7, -4.8, -3.8, 1.1], "HSE06": [15.3, 18.1, 11.5, -4.9, -4.0, 0.8], "PBEsol": [15.5, 16.8, 9.3, -4.4, -3.8, 1.0]}, "relaxation_volume_Å3": {"r²SCAN": 12.1, "HSE06": 12.1, "PBEsol": 11.8}, "relaxation_volume_with_the_Fermi_level_at_the_conduction_band_Å3": {"r²SCAN": 29.3, "HSE06": 30.6, "PBEsol": 28.6}}, "hop": {"largest_moves_between_its_ends": "N by (-1.6, -0.9, -2.6) Å", "barrier_eV": {"r²SCAN": 3.35, "HSE06": 3.43, "PBEsol": 3.13}, "migration_dipole_eV": {"r²SCAN": [5.0, 7.1, 5.1, -4.8, -3.8, 1.1], "HSE06": [4.7, 7.5, 5.7, -4.9, -4.0, 0.8], "PBEsol": [4.6, 6.0, 4.3, -4.4, -3.8, 1.0]}, "migration_volume_Å3": {"r²SCAN": 4.7, "HSE06": 4.8, "PBEsol": 4.2}, "slopes_of_the_barrier": {"meV_per_%_of_biaxial_strain": {"(0 0 1)": {"r²SCAN": -97, "HSE06": -94, "PBEsol": -85}}, "meV_per_%_of_strain_under_uniaxial_stress": {"[1 0 0]": {"r²SCAN": -18, "HSE06": -14, "PBEsol": -19}, "[1 1 0]": {"r²SCAN": -52, "HSE06": -50, "PBEsol": -44}, "[0 1 0]": {"r²SCAN": -28, "HSE06": -32, "PBEsol": -22}}}, "classical_rates_with_an_assumed_prefactor_of_1e13_per_s": {"at_400_°C": {"log10_of_hops_per_s": {"r²SCAN": -12.1, "HSE06": -12.7, "PBEsol": -10.4}, "factor_at_1_GPa_of_pressure": {"r²SCAN": 0.6, "HSE06": 0.6, "PBEsol": 0.63}, "range_of_the_methods_in_decades": 2.3}, "at_1000_°C": {"log10_of_hops_per_s": {"r²SCAN": -0.3, "HSE06": -0.6, "PBEsol": 0.6}, "factor_at_1_GPa_of_pressure": {"r²SCAN": 0.77, "HSE06": 0.76, "PBEsol": 0.79}, "range_of_the_methods_in_decades": 1.2}}}, "agreement_of_the_methods": "Each of the defect's volumes and slopes has 3 methods. Of the 9 that aren't close to zero, they agree on every sign, and their range is a median 12% of the largest size.", "series_in_r²SCAN": {"hydrostatic_pressure": {"volume_change_%": [-1.5, 0.0, 1.5], "pressure_GPa": [3.05, 0.0, -2.84], "lowest_form": {"mean_distance_from_F_to_its_3_nearest_Ga_Å": [2.144, 2.154, 2.163], "mean_distance_from_an_empty_site_of_N_to_its_neighbours_Å": [1.949, 1.974, 2.0]}, "saddle": {"mean_distance_from_F_to_its_2_nearest_Ga_Å": [1.999, 2.007, 2.015], "mean_distance_from_an_empty_site_of_N_to_its_neighbours_less_any_that_has_left_its_site_Å": [2.003, 2.023, 2.042]}, "barrier_eV": [3.438, 3.352, 3.266]}, "biaxial_strain_on_(0 0 1)": {"strain_%": [-2.0, -1.0, 0.0, 1.0, 2.0], "stress_GPa": [-9.67, -4.67, 0.0, 4.32, 8.31], "volume_change_per_unit_strain": 1.53, "lowest_form": {"mean_distance_from_F_to_its_3_nearest_Ga_Å": [2.109, 2.13, 2.154, 2.18, 2.207], "mean_distance_from_an_empty_site_of_N_to_its_neighbours_Å": [1.926, 1.949, 1.974, 2.001, 2.029]}, "saddle": {"mean_distance_from_F_to_its_2_nearest_Ga_Å": [1.981, 1.994, 2.007, 2.02, 2.033], "mean_distance_from_an_empty_site_of_N_to_its_neighbours_less_any_that_has_left_its_site_Å": [1.98, 2.001, 2.023, 2.044, 2.066]}, "barrier_eV": [3.512, 3.441, 3.352, 3.248, 3.131]}, "uniaxial_stress_along_[1 0 0]_unless_another_is_named": {"strain_%": [-1.0, 0.0, 1.0], "stress_GPa": [-3.1, 0.0, 2.98], "volume_change_per_unit_strain": 0.52, "lowest_form": {"direction": ["[1 0 0]", null, "[1 1 0]"], "mean_distance_from_F_to_its_3_nearest_Ga_Å": [2.146, 2.154, 2.162], "mean_distance_from_an_empty_site_of_N_to_its_neighbours_Å": [1.966, 1.974, 1.984]}, "saddle": {"direction": ["[1 0 0]", null, "[1 1 0]"], "mean_distance_from_F_to_its_2_nearest_Ga_Å": [2.001, 2.007, 2.021], "mean_distance_from_an_empty_site_of_N_to_its_neighbours_less_any_that_has_left_its_site_Å": [2.019, 2.023, 2.03]}, "barrier_eV": [3.38, 3.352, 3.313]}}, "run_times": ["r²SCAN relaxation and search for lower states of the perfect supercell, in the DFT code (156 atoms): 181 s on 8 vCPUs (AMD EPYC).", "r²SCAN relaxation and search for lower states, in the DFT code (155 atoms): 162 s on 8 vCPUs (AMD EPYC).", "r²SCAN relaxations and searches for lower states under strain of the perfect supercell, in the DFT code, 4 runs (156 atoms): 207 to 513 s each on 8 vCPUs (AMD EPYC).", "r²SCAN relaxations and searches for lower states under strain, in the DFT code (155 atoms): 1,026 s on 8 vCPUs (AMD EPYC).", "r²SCAN saddle search and search for lower states, in the DFT code (155 atoms): 620 s on 8 vCPUs (AMD EPYC).", "r²SCAN saddle searches and searches for lower states under strain, in the DFT code (155 atoms): 2,036 s on 8 vCPUs (AMD EPYC).", "HSE06 relaxation and search for lower states of the perfect supercell, in the DFT code (156 atoms): 30 s on one H200.", "HSE06 relaxation and search for lower states, in the DFT code (155 atoms): 27 s on one H200.", "HSE06 saddle search and search for lower states, in the DFT code (155 atoms): 34 s on one H100.", "PBEsol relaxation and search for lower states of the perfect supercell, in the DFT code (156 atoms): 77 s on 8 vCPUs (AMD EPYC).", "PBEsol relaxation and search for lower states, in the DFT code (155 atoms): 134 s on 8 vCPUs (AMD EPYC).", "PBEsol saddle search and search for lower states, in the DFT code (155 atoms): 271 s on 8 vCPUs (AMD EPYC)."]}